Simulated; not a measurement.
{"formula": "NbMnPt6", "space_group": "P4/mmm", "property": "magnetic ground state among collinear orders", "method": {"name": "r²SCAN", "program": "dft", "known_error": "On metals of V to Ni other than oxides and halides in our tests, it told rightly whether a magnet has a net moment or is an antiferromagnet in 82 of 96, made strong magnets' net moments 14% too large on average, and gave moments to 13 of 22 that have no magnetic order. Its competing phases and elements may have used any of our builds. Put on one zero, their energies agreed within 0.13 meV per atom in nine of ten, but about one magnetic run in fifty ended in another state."}, "notes": ["The moments are spins alone, and a site's is that within a sphere whose radius is about 0.4 of its atom's shortest bond.", "A label such as Pt1 counts that element's sites, in the structure's order.", "The values with spin–orbit coupling rest on a further run, with no atom moved and the spins started along c. All the others leave it out.", "The polarisation is averaged over about 0.1 eV.", "Moments that are too large can reverse the polarisation's sign, as they do in iron.", "In our tests r²SCAN made most magnetic metals' net moments too large, a few by over half. A weak moment can be several times too large, and even a large one may not be real."], "caution": "Some of these results are doubtful; see the notes after them.", "values": {"magnetic_order": "ferromagnetic", "kind_of_order_is_decided_in_this_method": false, "net_moment_μB_per_formula_unit": 4.99, "magnetisation_T": 0.47, "site_moments_μB": {"Nb": 0.05, "Mn": 4.25, "Pt1": 0.06, "Pt2": 0.18, "Pt3": 0.11}, "spin_polarisation_at_fermi_level_percent": 6, "with_spin_orbit": {"sizes_of_spin_moments_μB": {"Mn": 4.23, "Pt": {"from": 0.07, "to": 0.18}}, "net_spin_moment_μB_per_formula_unit": 5.02}, "without_it_on_the_same_k_points": {"sizes_of_spin_moments_μB": {"Mn": 4.24, "Pt": {"from": 0.07, "to": 0.18}}, "net_spin_moment_μB_per_formula_unit": 5.03}, "list_of_orders": [{"order": "spins opposed in half of the Mn–Mn pairs at 3.96 Å, all at 5.60 Å and none at 7.85 Å", "energy_meV_per_magnetic_atom": -2.7}, {"order": "spins opposed in half of the Mn–Mn pairs at 3.96 Å, all at 5.60 Å and all at 7.85 Å", "energy_meV_per_magnetic_atom": -0.1}, {"order": "parallel spins", "energy_meV_per_magnetic_atom": 0}, {"order": "spins opposed in half of the Mn–Mn pairs at 3.96 Å, half at 5.60 Å and none at 7.85 Å", "energy_meV_per_magnetic_atom": 8.4}, {"order": "spins opposed in all of the Mn–Mn pairs at 3.96 Å, none at 5.60 Å and none at 7.85 Å", "energy_meV_per_magnetic_atom": 40}]}, "structure": {"cell": {"a": 3.956, "c": 7.845}, "sites": [["Nb", "1a", 0, 0, 0], ["Mn", "1b", 0, 0, 0.5], ["Pt", "1c", 0.5, 0.5, 0], ["Pt", "1d", 0.5, 0.5, 0.5], ["Pt", "4i", 0, 0.5, 0.2469]], "relaxed_in": "r²SCAN", "starting_structure": "a calculated one from the Alexandria database"}, "ground_state": {"method": "r²SCAN", "program": "dft", "energy_above_hull_meV_per_atom": 0}, "notes_on_the_results": {"notes": ["By their coarse meshes of k-points, the list's energies can be several meV off.", "The magnetic order is undecided, since the lowest states are too close to rank with confidence. One of them has opposed spins and no net moment, and the values are for another.", "No state is clearly lower than this one, of those found from seven collinear starts. The list's distances and energies, per Mn, are from rougher runs with fewer k-points, on the structure relaxed from parallel spins. With the full k-points, and relaxed only where that promised a gain, the best other state lies 0.1 meV per Mn lower. That is so slight that parallel spins are shown by convention. The list leaves out further states, from +14.8 up."]}}